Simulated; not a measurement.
{"formula": "Pd8Ga2Ge", "space_group": "C2/m", "property": "optical response and colour of a metal", "method": {"name": "r²SCAN", "program": "dft", "known_error": "In our tests on 21 metals, its reflectance near 633 nm missed the measured one by 4 percentage points in the median, but by 19 to 28 in copper, TiN and AuAl₂, and in an earlier test by 38 in VN."}, "notes": ["The spectrum is that of independent particles, without local fields or spin–orbit coupling. The free electrons' damping isn't calculated, but taken as 0.1 eV. The transitions between bands are smeared by 0.1 eV, and their lifetimes, which would smooth peaks and dips, are left out.", "A reflectance is a flat surface's at normal incidence, and the colour is that of its mirror reflection in daylight. They and ε are means over polarisations. The film is free-standing and has that mean ε, and the sunlight is AM1.5G. The sphere is far smaller than the wavelength, and a value for a range is a mean over photon energy.", "The lowest plasmon is taken as the first energy at which ε₁ rises through zero with an ε₂ under 2, or under 5 if that zero is sharp."], "values": {"unscreened_plasma_energy_of_free_electrons_eV": 4.05, "least_unscreened_plasma_energy_over_polarisations_eV": 3.7, "polarisation_of_plasmon_and_onset": "in the direction in which the crystal conducts best", "lowest_plasmon_eV": null, "interband_onset_eV": null, "reflectance_percent": {"450 nm": 50, "550 nm": 56, "633 nm": 59, "650 nm": 59}, "permittivity_at_633_nm": {"ε1": -5.4, "ε2": 19}, "interband_ε2": {"0.5 eV": 105, "0.75 eV": 42, "1 eV": 28, "1.25 eV": 25, "1.5 eV": 23, "2 eV": 18, "3 eV": 11, "5 eV": 6.1}, "plasmonic_quality_−ε1/ε2_at_633_nm": 0.28, "colour_CIELAB": {"L*": 80, "a*": 1, "b*": 6, "C*": 6}, "sunlight_absorbed_by_an_opaque_piece_percent": 39, "daylight_through_a_10_nm_film_percent": 27, "width_of_hyperbolic_range_eV": 0.0, "absorption_of_a_small_sphere_in_water_um2_per_um3": {"400 to 700 nm": 19, "700 to 1350 nm": 5.6}, "mean_interband_ε2_from_800_to_2500_nm": 37}, "structure": {"cell": {"a": 15.256, "b": 4.068, "c": 5.595, "beta": 106.19}, "sites": [["Pd", "4i", 0.0984, 0, 0.4445], ["Pd", "4i", 0.1577, 0, 0.9689], ["Pd", "4i", 0.2886, 0, 0.6914], ["Pd", "4i", 0.4758, 0, 0.2378], ["Ga", "4i", 0.3173, 0, 0.2811], ["Ge", "2a", 0, 0, 0]], "relaxed_in": "r²SCAN", "starting_structure": "a calculated one from the Alexandria database"}, "ground_state": {"method": "r²SCAN", "program": "dft", "energy_above_hull_meV_per_atom": 31, "magnetic_order": "none"}, "notes_on_the_results": {"notes": ["The free electrons' plasma energy is 4.05 eV (4.5 along b, 3.9 at 14° from a and 3.7 at 30° from c). The plasmon is given for light polarised in the direction in which the crystal conducts best. That polarisation's ε₁ first rises through zero at 7.11 eV, but with an ε₂ of 3.4 that is too damped to count as a plasmon. With such a loss a zero counts only if its width is under a fifth of its energy, and this one's width is 5.69 eV. That polarisation has no plasmon up to 24 eV.", "For light polarised in the direction in which the crystal conducts best, the ε₂ of the transitions between bands is already over 1 at 0.3 eV, the lowest energy that is looked at, so no onset is given.", "At 633 nm, depending on the polarisation, the reflectance runs from 56 to 61%, a contrast of 6 points by the unrounded values.", "The absorption of a small sphere of it in water has no strong, clear peak between 0.5 and 5 eV, but rises to 73 μm² per μm³ by 5 eV. The sphere's plasmon needs ε₁ near −3.5 and a small ε₂.", "From 6.25 eV to 7.11 eV, ε₁ is negative for one polarisation and positive for another, and that is the widest of several such stretches. But to count as hyperbolic it has to be larger in size than ε₂ in both, and no such range is 0.05 eV wide. Within that stretch it comes nearest at 6.89 eV, where ε is −0.31 + 3.5i along b and 0.32 + 3.7i nearly perpendicular to the ab plane."]}, "run_times": {"this_property": ["r²SCAN single point with independent-particle optics (11 atoms, 405 k-points, 185 bands, k·p interpolation between the k-points): 75 s on 16 vCPUs (AMD EPYC)."]}}